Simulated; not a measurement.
{"formula": "MnSnOCl2", "space_group": "Cmcm", "property": "Bader charges", "method": {"name": "r²SCAN+U+rVV10 (U = 1.7 eV on Mn), with Bader's analysis of the density", "program": "our DFT code", "known_error": "In our tests on over 100 crystals, our DFT code's and VASP's mean charges of an element differed by 0.01 e in the median, and by about 0.3 e at most, in perchlorates, where our DFT code's match a calculation with all the electrons."}, "notes": ["A Bader charge is not an oxidation state: in a salt it's usually smaller, and in an alloy it also counts how the atoms share the space.", "Our own script averages the atoms' charges, and gives any maximum of the density on a bond between two like atoms of a non-metal or metalloid to those atoms.", "The values leave out spin–orbit coupling.", "The remaining notes are on the crystal's structure and ground state.", "In our tests on five chlorides and bromides, the gap in r²SCAN with a U was up to 1.5 eV too narrow.", "r²SCAN+U+rVV10 can choose the wrong magnetic order, or give one to a crystal that really has none."], "structure": {"cell": {"a": 3.485, "b": 13.85, "c": 8.502}, "sites": [["Mn", "4a", 0, 0, 0], ["Sn", "4c", 0, 0.336, 0.25], ["O", "4c", 0, 0.9335, 0.25], ["Cl", "8f", 0, 0.3774, 0.5649]], "relaxed_in": "r²SCAN+U+rVV10 (U = 1.7 eV on Mn)", "starting_structure": "a calculated one from the Alexandria database"}, "values": {"mean_charges_e": {"Mn": 1.47, "Sn": 1.32, "O": -1.34, "Cl": -0.72}, "mean_basin_volumes_Å3": {"Mn": 10.8, "Sn": 23.6, "O": 15.3, "Cl": 26.4}}, "ground_state": {"method": "r²SCAN+U+rVV10", "program": "our DFT code", "energy_above_hull_meV_per_atom": 110, "magnetic_order": "antiferromagnetic"}, "run_times": {"this_property": ["Our DFT code, r²SCAN+U+rVV10 single point with Bader charges (20 atoms, 120 k-points, spin-polarised): 73 s on 16 vCPUs (Intel Xeon)."]}}